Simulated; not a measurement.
{"formula": "YbRh6P4", "space_group": "P-6", "property": "magnetic moments under pressure", "method": {"name": "r²SCAN, from cells of slightly less and more volume with the shape and atoms relaxed, at 0 K", "program": "dft", "known_error": "In our tests of r²SCAN on three strongly magnetic metals, the net moment's fall with pressure was within 12% of the measured one in two of them, but three times too small in YFe₂, and in 29 crystals whose d ln m/d ln V was 1 or more, another meta-GGA found no magnetic order in half, and typically differed by a factor of two in the rest."}, "notes": ["The values leave out spin–orbit coupling.", "The remaining notes are on the crystal's structure and ground state.", "r²SCAN binds trivalent Yb too weakly, by about 0.6 eV for each Yb atom beyond its usual error, and divalent YbCl₂ by 0.4, in our tests against measurement. It also puts Yb's filled 4f levels too high, which narrows the gap of a compound of divalent Yb or closes it."], "caution": "Some of these results are doubtful; see the notes after them.", "structure": {"cell": {"a": 6.981, "c": 3.699}, "sites": [["Yb", "1a", 0, 0, 0], ["Rh", "3j", 0.5028, 0.0667, 0], ["Rh", "3k", 0.1811, 0.7836, 0.5], ["P", "1c", "1/3", "2/3", 0], ["P", "3k", 0.3699, 0.1748, 0.5]], "relaxed_in": "r²SCAN", "starting_structure": "a calculated one from the Materials Project"}, "values": {"log_moment_slope_with_log_volume": null, "hydrostatic_bulk_modulus_GPa": 180}, "ground_state": {"method": "r²SCAN", "program": "dft", "energy_above_hull_meV_per_atom": 35, "magnetic_order": "antiferromagnetic"}, "notes_on_the_results": {"notes": ["With 2% less and more volume (steps of 0.02 in ln V), and the shape and atoms relaxed, in the same magnetic order, the pressure changes by +3.74 and −3.45 GPa, which is a bulk modulus of 180 GPa. Each 1% of volume changes a by 0.26% and c by 0.48%.", "The moments are too weak for a slope, at 0.030 μB per atom. From the squeezed cell to the stretched one, the integral of the spin density's size is 0.019, 0.030 and 0.031 μB per atom.", "Its elastic constants didn't settle whether the structure is mechanically stable, and these results are for it with its symmetry kept.", "The remaining notes are on the crystal's structure and ground state.", "Learned potentials relaxed some other structures of this formula and put them higher, and DFT didn't calculate them, so one may still be lower.", "DFT often gives a metal weak moments that the real one lacks, so this one's may not be real.", "Spin–orbit coupling takes the ground state's density of states at the Fermi level from 0.79 to 1.23 per eV per atom. So large a change may come from a sharp peak, and is then unreliable.", "Spin–orbit coupling takes the ground state's largest spin moment from 0.31 to 0.20 μB."]}, "run_times": {"this_property": ["r²SCAN relaxation in a fixed cell, with its SCF unconverged, 4 runs (44 atoms, 196 k-points, spin-polarised): 18 to 28 min each on 16 vCPUs (AMD EPYC), summing to 94 min.", "r²SCAN relaxation in a fixed cell, 4 runs (44 atoms, 196 k-points, spin-polarised): from 46 min (4 steps) to 3.0 h (6 steps) on 32 vCPUs, summing to 7.4 h.", "r²SCAN relaxation in a fixed cell, 2 runs (44 atoms, 196 k-points, spin-polarised): 21 min (5 steps) and 50 min (6 steps) on 16 vCPUs (AMD EPYC).", "Together these used 282 vCPU-hours."]}}